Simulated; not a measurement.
{"material": "amorphous Zr₀.₉Ti₀.₁O₂ on Ge₇Sn", "family": "amorphous insulators on silicon, germanium and other cubic channels", "design": {"channel": "Ge7Sn", "host": "Zr", "guest": "Ti", "share": 0.1, "nitrogen": 0}, "what": "one cell of amorphous Zr₀.₉Ti₀.₁O₂", "formula": "Ti3Zr30O66", "method": "Quenched from the melt with the learned potential PET-MAD, which also gave the vibrations, and relaxed with its cell in r²SCAN (our DFT code). The gap with vibrations is from one snapshot, so its difference from the gap at rest is noisy. A gap is at Γ. It passes over one filled level for every 20 anions, and up to as many empty ones that are spread over fewer than ten atoms. The optical permittivity is from r²SCAN in VASP.", "check_against_measurements": {"summary": "This method failed its check, against internal photoemission from one group on 12 channels and photoemission from seven groups on silicon. Between channels, a change in the insulator's conduction edge over the channel's valence edge was 0.68 eV off (root mean square), where 0.5 was allowed and predicting no change gives 0.70. A change of insulator was 0.69 eV off for electrons, against 0.64, and 0.87 for holes, against 0.92. Without silica, both were about twice as far off as predicting no change. Against internal photoemission, the conduction edges of insulators other than silica lay 0.5 eV too low on silicon, on average, and 0.5 eV too high on germanium. Barriers for holes were 0.7 eV too high on average, and Al₂O₃'s and HfO₂'s on silicon 0.9 to 2.3 eV too high. Nine of the alloy channels weren't compared, SiGe among them. The channel's gap, which the barrier for electrons subtracts, is unchecked, as are the density, the permittivity and the bonds.", "properties": {}}, "caveats": ["By our own rule, a cell is partly crystallised if its cations' strongest Bragg peak is over half a perfect crystal's. Glassy ones have 0.15 to 0.4 of it, and some lie between.", "The hybrid's gaps of these glasses can miss those of real films by about 2 eV either way. Silica's is 9.9 eV against a measured 8.9 (Afanas'ev and Stesmans, 2000)."], "quench_ps": 14.7, "partly_crystallised": false, "density_g_cm3": 5.034, "optical_permittivity_zz": 4.513, "gap_ev": {"r2scan": 4.136, "hse06": 5.354, "dielectric_dependent_pbe0": 5.844, "dielectric_dependent_pbe0_with_vibrations": 5.613}, "cations": {"Ti": {"anions_around": 5.667, "median_bond_angstrom": 1.915}, "Zr": {"anions_around": 6.433, "median_bond_angstrom": 2.128}}, "largest_force_left_ev_angstrom": 0.041, "structure_from_learned_potential": {"lattice_angstrom": [[10.927, 0.0, 0.0], [0.0, 10.927, 0.0], [0.0, 0.0, 10.927]], "sites_fractional": [["Ti", 0.0409, 0.7022, 0.83], ["Zr", 0.6034, 0.7616, 0.4628], ["Ti", 0.0085, 0.3867, 0.8947], ["Zr", 0.3813, 0.3267, 0.4608], ["Zr", 0.531, 0.3579, 0.1306], ["O", 0.4439, 0.1435, 0.4965], ["O", 0.716, 0.298, 0.1196], ["Zr", 0.7301, 0.9844, 0.6005], ["O", 0.6705, 0.2065, 0.4154], ["O", 0.0621, 0.0685, 0.7352], ["O", 0.0452, 0.2884, 0.1979], ["O", 0.447, 0.2577, 0.2909], ["O", 0.3017, 0.278, 0.6429], ["Zr", 0.5398, 0.0899, 0.3415], ["O", 0.2487, 0.7557, 0.1896], ["O", 0.7191, 0.1907, 0.8808], ["O", 0.0655, 0.5319, 0.424], ["O", 0.6073, 0.7377, 0.0858], ["Zr", 0.67, 0.62, 0.2209], ["O", 0.2603, 0.0331, 0.6371], ["O", 0.2308, 0.1688, 0.1406], ["O", 0.3564, 0.0729, 0.86], ["Zr", 0.8184, 0.8641, 0.9192], ["O", 0.6383, 0.5119, 0.0766], ["Zr", 0.3331, 0.6957, 0.6518], ["O", 0.2517, 0.519, 0.6459], ["Zr", 0.1422, 0.1695, 0.5739], ["Zr", 0.5599, 0.6079, 0.9378], ["O", 0.7415, 0.7988, 0.5924], ["O", 0.8183, 0.159, 0.6187], ["O", 0.2226, 0.4135, 0.893], ["O", 0.3059, 0.469, 0.359], ["O", 0.0513, 0.3163, 0.6384], ["O", 0.0302, 0.9688, 0.2071], ["O", 0.1492, 0.7689, 0.7231], ["Zr", 0.8434, 0.9371, 0.2565], ["Zr", 0.0461, 0.1237, 0.0996], ["O", 0.7012, 0.5348, 0.8352], ["O", 0.8452, 0.5418, 0.2455], ["O", 0.8551, 0.3432, 0.3901], ["Zr", 0.6738, 0.3522, 0.8023], ["O", 0.7728, 0.773, 0.3222], ["O", 0.8871, 0.0469, 0.9797], ["O", 0.8234, 0.9686, 0.7607], ["Zr", 0.4202, 0.1239, 0.6798], ["Zr", 0.2517, 0.5391, 0.0304], ["Zr", 0.9022, 0.1417, 0.8093], ["O", 0.1806, 0.9756, 0.011], ["Zr", 0.5217, 0.9027, 0.8487], ["O", 0.0225, 0.8598, 0.9044], ["O", 0.5136, 0.2789, 0.7346], ["Zr", 0.221, 0.3359, 0.2403], ["O", 0.8822, 0.8203, 0.0951], ["O", 0.8224, 0.0042, 0.431], ["O", 0.0338, 0.5314, 0.7908], ["O", 0.1572, 0.5088, 0.1814], ["O", 0.2118, 0.2535, 0.4141], ["Zr", 0.434, 0.7963, 0.16], ["Zr", 0.7591, 0.6249, 0.6789], ["O", 0.5083, 0.4249, 0.5386], ["O", 0.6311, 0.7588, 0.832], ["O", 0.4031, 0.636, 0.0488], ["O", 0.876, 0.3342, 0.8087], ["O", 0.5176, 0.7076, 0.3052], ["O", 0.9215, 0.6106, 0.5857], ["Zr", 0.9078, 0.6378, 0.3918], ["Zr", 0.0723, 0.4888, 0.609], ["Zr", 0.7168, 0.1199, 0.0578], ["O", 0.3491, 0.3919, 0.1107], ["O", 0.4195, 0.9801, 0.2246], ["O", 0.5124, 0.4089, 0.9204], ["O", 0.9416, 0.434, 0.0307], ["O", 0.8708, 0.1429, 0.1896], ["O", 0.5199, 0.1712, 0.0695], ["O", 0.6616, 0.9619, 0.9626], ["O", 0.4193, 0.8936, 0.004], ["O", 0.5853, 0.9443, 0.4605], ["O", 0.7312, 0.4333, 0.6356], ["Zr", 0.202, 0.6326, 0.3364], ["Zr", 0.0795, 0.8227, 0.1009], ["Ti", 0.8578, 0.1785, 0.454], ["Zr", 0.8741, 0.3593, 0.1958], ["O", 0.6768, 0.0113, 0.2165], ["O", 0.4133, 0.5882, 0.8021], ["O", 0.5714, 0.013, 0.7041], ["O", 0.2701, 0.7167, 0.4799], ["O", 0.032, 0.733, 0.294], ["O", 0.5089, 0.6965, 0.5977], ["Zr", 0.3621, 0.0682, 0.0604], ["Zr", 0.1938, 0.9523, 0.8053], ["O", 0.1214, 0.6687, 0.9803], ["Zr", 0.3674, 0.4105, 0.7758], ["O", 0.0131, 0.1324, 0.4524], ["Zr", 0.6707, 0.403, 0.4589], ["O", 0.8691, 0.7127, 0.8112], ["O", 0.5988, 0.4535, 0.2891], ["O", 0.7149, 0.5945, 0.4551], ["O", 0.3605, 0.8469, 0.7641], ["O", 0.0401, 0.2195, 0.9324]]}, "structure_after_r2scan": {"lattice_angstrom": [[10.879, 0.076, 0.056], [0.076, 11.057, -0.007], [0.056, -0.007, 10.795]], "sites_fractional": [["Ti", 0.0429, 0.7021, 0.8299], ["Zr", 0.6032, 0.7641, 0.4649], ["Ti", 0.0096, 0.3852, 0.8916], ["Zr", 0.3776, 0.3289, 0.4607], ["Zr", 0.5295, 0.3568, 0.1318], ["O", 0.4421, 0.1447, 0.4953], ["O", 0.7157, 0.2999, 0.1102], ["Zr", 0.7335, 0.9843, 0.6001], ["O", 0.6686, 0.2074, 0.4142], ["O", 0.0628, 0.0684, 0.7354], ["O", 0.0449, 0.2921, 0.198], ["O", 0.4433, 0.2596, 0.2898], ["O", 0.3014, 0.2751, 0.6447], ["Zr", 0.5383, 0.0906, 0.3414], ["O", 0.2471, 0.7643, 0.1932], ["O", 0.7197, 0.189, 0.8772], ["O", 0.0663, 0.533, 0.4219], ["O", 0.6073, 0.7362, 0.0884], ["Zr", 0.6666, 0.6162, 0.2251], ["O", 0.2627, 0.0336, 0.6371], ["O", 0.23, 0.1698, 0.1409], ["O", 0.3608, 0.0683, 0.8609], ["Zr", 0.8201, 0.8657, 0.9189], ["O", 0.6328, 0.5113, 0.0802], ["Zr", 0.3343, 0.6931, 0.6525], ["O", 0.2556, 0.5156, 0.6405], ["Zr", 0.1428, 0.1696, 0.5746], ["Zr", 0.5581, 0.6086, 0.9402], ["O", 0.7435, 0.7994, 0.5917], ["O", 0.8171, 0.16, 0.6169], ["O", 0.2256, 0.4067, 0.887], ["O", 0.3061, 0.4696, 0.3563], ["O", 0.0536, 0.3171, 0.6429], ["O", 0.0263, 0.9697, 0.2071], ["O", 0.1509, 0.7671, 0.7204], ["Zr", 0.8419, 0.9314, 0.256], ["Zr", 0.0459, 0.1251, 0.1013], ["O", 0.7024, 0.5354, 0.8393], ["O", 0.844, 0.5407, 0.2447], ["O", 0.8522, 0.3427, 0.3907], ["Zr", 0.6744, 0.3532, 0.8038], ["O", 0.7697, 0.7721, 0.3244], ["O", 0.8876, 0.0472, 0.9804], ["O", 0.8284, 0.9689, 0.7587], ["Zr", 0.4225, 0.124, 0.6811], ["Zr", 0.2561, 0.5378, 0.0198], ["Zr", 0.9017, 0.1428, 0.8083], ["O", 0.1798, 0.9779, 0.0106], ["Zr", 0.5217, 0.9014, 0.8483], ["O", 0.025, 0.8594, 0.903], ["O", 0.5166, 0.2736, 0.7366], ["Zr", 0.2207, 0.339, 0.237], ["O", 0.8824, 0.8204, 0.0944], ["O", 0.8243, 0.0042, 0.4298], ["O", 0.0374, 0.5324, 0.7914], ["O", 0.161, 0.5122, 0.1751], ["O", 0.2081, 0.261, 0.4156], ["Zr", 0.4337, 0.7974, 0.1634], ["Zr", 0.7557, 0.6278, 0.6834], ["O", 0.5027, 0.4216, 0.5479], ["O", 0.6308, 0.7564, 0.8326], ["O", 0.4022, 0.6349, 0.0589], ["O", 0.8752, 0.3348, 0.8082], ["O", 0.5145, 0.7079, 0.3103], ["O", 0.9188, 0.6067, 0.5863], ["Zr", 0.9055, 0.6367, 0.3918], ["Zr", 0.0741, 0.487, 0.6079], ["Zr", 0.717, 0.1209, 0.057], ["O", 0.349, 0.3901, 0.1042], ["O", 0.4204, 0.9816, 0.226], ["O", 0.514, 0.4113, 0.9165], ["O", 0.9431, 0.4365, 0.0287], ["O", 0.8703, 0.1506, 0.1917], ["O", 0.5201, 0.1703, 0.0725], ["O", 0.6617, 0.9629, 0.9602], ["O", 0.4186, 0.8922, 0.0054], ["O", 0.5859, 0.945, 0.4594], ["O", 0.7294, 0.436, 0.6373], ["Zr", 0.2019, 0.6328, 0.333], ["Zr", 0.0825, 0.8254, 0.1011], ["Ti", 0.8574, 0.1782, 0.4492], ["Zr", 0.872, 0.3594, 0.1933], ["O", 0.6796, 0.0118, 0.2149], ["O", 0.4011, 0.5892, 0.8133], ["O", 0.5721, 0.0098, 0.7027], ["O", 0.2749, 0.7129, 0.4782], ["O", 0.0302, 0.7333, 0.2939], ["O", 0.5146, 0.693, 0.6047], ["Zr", 0.3626, 0.0678, 0.0611], ["Zr", 0.1946, 0.9502, 0.8034], ["O", 0.1259, 0.671, 0.9799], ["Zr", 0.3713, 0.4092, 0.7692], ["O", 0.0142, 0.1332, 0.4526], ["Zr", 0.6683, 0.4019, 0.4629], ["O", 0.8703, 0.7134, 0.8124], ["O", 0.5958, 0.4503, 0.2935], ["O", 0.7116, 0.5933, 0.4525], ["O", 0.3612, 0.8456, 0.7624], ["O", 0.0383, 0.2198, 0.9331]]}, "run_times": ["r²SCAN and HSE06 on the channel's crystal in our DFT code (8 atoms): 55 s on 16 vCPUs (Intel Xeon).", "melt, quench and vibrations of the glass with PET-MAD, 6 runs (99 atoms): 1,673 to 2,534 s each on 4 vCPUs (AMD EPYC, Intel Xeon).", "r²SCAN relaxation of the glass in our DFT code, 6 runs (99 atoms): 88 to 442 s each on 16 vCPUs (AMD EPYC, Intel Xeon).", "levels of the glass in our DFT code, once with HSE06 and twice with dielectric-dependent PBE0, 6 runs (99 atoms): 208 to 513 s each on 16 vCPUs (AMD EPYC, Intel Xeon).", "melt and quench of the insulator on the channel with PET-MAD, 10 runs (230 atoms): 555 to 1,229 s each on 16 vCPUs (AMD EPYC, Intel Xeon).", "r²SCAN relaxation of the stack in our DFT code, 10 runs (230 atoms): 255 to 760 s each on 16 vCPUs (AMD EPYC, Intel Xeon)."]}